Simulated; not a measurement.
{"material": "amorphous Si₉₂Al₈ oxynitride with 30% N", "family": "silicate glasses and oxynitrides", "design": {"base": "Si", "second": "Al", "second_percent": 8, "third": null, "third_percent": 0, "fourth": null, "fourth_percent": 0, "nitrogen": 30}, "nominal_atomic_percent": {"Al": 2.96, "N": 18.91, "O": 44.12, "Si": 34.02}, "method": "One cell of this glass, which learned potentials quenched from the melt and DFT then relaxed. One cell's values scatter about the glass's. Springs kept the hot anions from pairing. So fast a quench leaves more disorder than a real glass has, and the composition may really crystallise or unmix. VASP then calculated the cells in r²SCAN+rVV10 at one k-point, without spin. A cell counts as relaxed if no force is over 0.15 eV/Å. A learned potential proposes how the ions follow a strain or a field, and directions in which it slides are pinned. That can leave one cell's modulus a fifth too high. The moduli are Voigt's averages, an upper bound. Neighbours are counted within 1.32 times the cation's usual distance to its three nearest anions, and their means are over the cations. The mean bond length averages each kind of bond's median. The formation energy is from the elements' crystals and molecules, whose runs had their own cutoff and k-meshes, with no correction. The electrons' responses are plain r²SCAN's. The spectrum is of independent electrons on a finer mesh, with the empty bands raised by HSE06's shift. Tauc's line is fitted where α is 30,000 to 200,000 per cm, and no gap is given where it ends well below the cells' lowest transitions. The index is at 633 nm, from ε∞ in a finite field, with that spectrum's dispersion.", "check_against_measurements": {"summary": "Against measurements on dense films and bulk glasses of oxides and oxynitrides, this method's mean error, and its root-mean-square error in a change, were: density 1% low and 5% (45 cases); Young's modulus 18% low and 21% (29 cases); index 1% high and 3% (34 cases); dielectric constant κ 3% low and 37% (76 cases); Tauc gap 13% low and 23% (31 cases, and 1 with no value). Over amorphous materials of all sorts, they were 1% high and 2% for 50 bond lengths, and 1% high and 13% for 53 coordination numbers. No formation energy or thermal conductivity was compared.", "properties": {"density": {"bar": "met", "least_change_taken_as_resolved": "12%"}, "Young's modulus": {"bar": "missed, with an error in a change of 21% (23% among films), against a bar of 11% and 64% for predicting no change", "least_change_taken_as_resolved": "26%"}, "refractive index": {"bar": "missed, with an error in a change of 4.1% among films, against a bar of 3.5% and 19% for predicting no change", "least_change_taken_as_resolved": "7%"}, "dielectric constant κ": {"bar": "missed, with an error in a change of 37% (45% among films), against a bar of 15% and 90% for predicting no change", "least_change_taken_as_resolved": "57%"}, "Tauc gap": {"bar": "missed, with an error in a change of 23%, against a bar of 9% and 39% for predicting no change", "least_change_taken_as_resolved": "26%"}, "mean bond length": {"bar": "missed, with an error in a change of 2.7% among films, against a bar of 2% and 22% for predicting no change", "least_change_taken_as_resolved": "4%"}, "mean coordination number": {"bar": "missed, with an error in a change of 13% (15% among films), against a bar of 10% and 69% for predicting no change", "least_change_taken_as_resolved": "17%"}}}, "atoms_in_the_cell": {"Al": 3, "N": 19, "O": 44, "Si": 34}, "density_g_per_cm3": 2.477, "youngs_modulus_gpa": 107.363, "mean_coordination": 3.973, "mean_bond_length_angstrom": 1.673, "formation_energy_ev_per_atom": -2.323, "static_dielectric_constant": 4.922, "refractive_index": 1.627, "tauc_gap_ev": 5.531, "bulk_modulus_gpa": 61.834, "shear_modulus_gpa": 44.342, "electronic_dielectric_constant": 2.604, "hse06_gap_between_levels_at_gamma_ev": 4.847, "failures": [], "structure_from_the_learned_potential": {"cubic_cell_side_angstrom": 11.059, "positions_angstrom": {"Al": [[1.021, 0.616, 1.579], [6.024, 7.294, 8.028], [7.669, 0.93, 5.131]], "N": [[10.046, 9.924, 4.613], [0.567, 1.006, 3.38], [7.508, 10.772, 3.58], [3.21, 8.373, 2.595], [0.514, 10.95, 6.272], [3.813, 6.788, 0.41], [3.064, 7.073, 5.209], [7.648, 8.853, 5.568], [9.519, 9.242, 7.485], [7.718, 6.778, 7.619], [6.202, 0.288, 6.013], [10.041, 5.922, 3.706], [4.591, 9.517, 5.777], [0.421, 4.861, 5.514], [0.114, 4.272, 8.383], [6.425, 1.766, 2.033], [8.74, 4.58, 6.054], [4.237, 4.427, 5.869], [4.572, 10.975, 3.482]], "O": [[2.317, 8.931, 7.133], [2.626, 0.376, 7.865], [2.417, 3.027, 4.237], [3.677, 1.727, 10.867], [4.906, 2.8, 3.801], [6.191, 2.223, 10.317], [2.039, 10.061, 4.306], [4.189, 5.905, 3.003], [1.505, 8.37, 0.322], [3.811, 1.534, 5.797], [10.367, 8.013, 9.881], [2.005, 2.905, 7.071], [7.697, 3.721, 0.593], [6.007, 10.315, 1.235], [9.363, 10.425, 9.898], [10.313, 3.972, 10.626], [8.927, 0.672, 6.286], [1.947, 2.256, 1.652], [8.6, 8.219, 3.013], [5.901, 5.726, 0.851], [10.541, 7.313, 1.416], [6.718, 4.432, 2.878], [8.343, 6.128, 1.541], [5.573, 6.214, 9.318], [0.655, 10.019, 8.81], [9.714, 1.891, 9.186], [0.384, 3.796, 2.937], [9.834, 7.111, 6.036], [8.433, 1.228, 0.326], [8.369, 4.242, 8.743], [2.273, 5.503, 7.379], [6.062, 8.348, 10.662], [3.838, 4.034, 1.146], [6.224, 9.007, 7.829], [4.406, 7.095, 7.145], [2.371, 10.649, 1.752], [5.297, 10.944, 9.789], [3.794, 9.386, 0.037], [1.672, 6.096, 3.144], [4.364, 2.11, 8.391], [1.948, 3.667, 10.426], [7.449, 2.499, 4.49], [0.894, 6.046, 10.546], [11.042, 0.787, 0.252]], "Si": [[10.226, 9.385, 9.018], [0.658, 4.562, 10.022], [3.871, 3.154, 4.946], [3.005, 8.258, 0.871], [3.145, 1.802, 7.363], [0.533, 10.77, 4.529], [1.518, 10.315, 7.476], [0.241, 7.43, 0.009], [1.294, 2.508, 3.226], [4.731, 0.085, 5.211], [9.855, 5.602, 5.407], [9.407, 6.921, 2.495], [2.863, 2.938, 0.462], [5.355, 6.89, 10.714], [6.17, 0.112, 2.607], [5.332, 9.801, 10.936], [1.155, 4.356, 7.01], [8.634, 7.967, 6.721], [7.168, 2.175, 0.558], [3.521, 5.801, 6.357], [6.446, 2.891, 3.343], [0.511, 5.167, 3.796], [8.22, 5.192, 7.437], [8.447, 9.446, 4.076], [7.296, 4.965, 1.49], [9.688, 0.839, 10.454], [3.013, 6.945, 3.546], [3.533, 8.334, 6.266], [3.107, 10.057, 3.049], [6.291, 9.663, 6.354], [9.778, 3.502, 9.129], [4.285, 5.533, 1.462], [4.882, 1.46, 9.791], [9.902, 10.47, 6.29]]}}, "structure_relaxed_by_dft": {"cubic_cell_side_angstrom": 11.038, "positions_angstrom": {"Al": [[1.02, 0.607, 1.574], [6.002, 7.289, 8.015], [7.661, 0.943, 5.127]], "N": [[10.033, 9.921, 4.604], [0.579, 1.002, 3.378], [7.501, 10.775, 3.571], [3.201, 8.355, 2.587], [0.525, 10.927, 6.273], [3.8, 6.771, 0.413], [3.04, 7.065, 5.201], [7.629, 8.858, 5.56], [9.508, 9.219, 7.47], [7.701, 6.77, 7.608], [6.181, 0.307, 5.993], [10.016, 5.908, 3.681], [4.565, 9.515, 5.784], [0.409, 4.848, 5.489], [0.103, 4.252, 8.371], [6.401, 1.78, 2.027], [8.701, 4.568, 6.039], [4.231, 4.426, 5.887], [4.566, 10.956, 3.469]], "O": [[2.299, 8.91, 7.146], [2.635, 0.377, 7.875], [2.427, 3.051, 4.206], [3.688, 1.705, 10.844], [4.933, 2.768, 3.847], [6.187, 2.245, 10.289], [2.05, 10.04, 4.312], [4.201, 5.895, 3.007], [1.501, 8.362, 0.291], [3.779, 1.532, 5.787], [10.344, 7.967, 9.846], [1.993, 2.897, 7.058], [7.704, 3.722, 0.597], [6.008, 10.292, 1.228], [9.32, 10.371, 9.903], [10.298, 3.924, 10.62], [8.909, 0.674, 6.289], [1.948, 2.243, 1.641], [8.582, 8.212, 3.018], [5.89, 5.705, 0.832], [10.524, 7.334, 1.417], [6.696, 4.442, 2.87], [8.316, 6.144, 1.525], [5.549, 6.184, 9.285], [0.635, 10.024, 8.818], [9.681, 1.858, 9.164], [0.376, 3.782, 2.907], [9.801, 7.098, 6.007], [8.4, 1.211, 0.331], [8.351, 4.224, 8.734], [2.249, 5.501, 7.375], [6.063, 8.315, 10.629], [3.848, 4.01, 1.155], [6.215, 9.001, 7.82], [4.39, 7.098, 7.133], [2.365, 10.614, 1.734], [5.318, 10.926, 9.755], [3.803, 9.367, 0.017], [1.681, 6.063, 3.109], [4.373, 2.118, 8.362], [1.962, 3.644, 10.394], [7.493, 2.506, 4.458], [0.884, 6.007, 10.562], [11.008, 0.775, 0.259]], "Si": [[10.197, 9.353, 9.009], [0.658, 4.53, 10.008], [3.868, 3.161, 4.948], [2.997, 8.253, 0.859], [3.138, 1.804, 7.356], [0.548, 10.751, 4.532], [1.518, 10.301, 7.493], [0.242, 7.409, 0.005], [1.296, 2.507, 3.215], [4.712, 0.097, 5.197], [9.821, 5.585, 5.383], [9.386, 6.921, 2.485], [2.874, 2.919, 0.458], [5.331, 6.865, 10.68], [6.161, 0.122, 2.595], [5.343, 9.78, 10.902], [1.136, 4.348, 6.991], [8.608, 7.955, 6.7], [7.153, 2.182, 0.559], [3.499, 5.801, 6.356], [6.454, 2.899, 3.342], [0.505, 5.153, 3.77], [8.201, 5.179, 7.43], [8.431, 9.445, 4.071], [7.285, 4.968, 1.482], [9.653, 0.815, 10.441], [3.008, 6.928, 3.536], [3.506, 8.328, 6.251], [3.108, 10.038, 3.039], [6.266, 9.663, 6.347], [9.757, 3.472, 9.117], [4.277, 5.517, 1.466], [4.891, 1.459, 9.761], [9.891, 10.456, 6.288]]}}, "run_times": ["melt and quench on the learned potential PET-MAD-S 1.6 (with VASP's single points, to correct its pressure), 6 runs (100 to 103 atoms): 2,829 to 7,179 s each on 4 vCPUs (AMD EPYC, Intel Xeon).", "r²SCAN+rVV10 relaxation in VASP, 6 runs (100 to 103 atoms): 236 to 569 s each on 16 vCPUs (AMD EPYC, Intel Xeon).", "r²SCAN response to a field in VASP, 4 runs (100 atoms): 515 to 3,355 s each on 16 vCPUs (AMD EPYC, Intel Xeon).", "r²SCAN+rVV10 force constants in VASP, 4 runs (100 atoms): 388 to 927 s each on 16 vCPUs (AMD EPYC, Intel Xeon).", "r²SCAN+rVV10 elastic constants in VASP, 5 runs (100 to 103 atoms): 511 to 1,778 s each on 16 vCPUs (AMD EPYC, Intel Xeon).", "HSE06 levels in VASP, 4 runs (100 atoms): 108 to 155 s each on 16 vCPUs (AMD EPYC).", "r²SCAN optical spectrum in VASP, 4 runs (100 atoms): 356 to 507 s each on 16 vCPUs (AMD EPYC, Intel Xeon).", "r²SCAN response to a field in VASP (again, by damped steps, as the Born charges had missed their sum rule), 2 runs (100 atoms): 997 to 1,812 s each on 16 vCPUs (AMD EPYC, Intel Xeon).", "r²SCAN+rVV10 elastic constants in VASP, with no result: 1,084 s on 16 vCPUs (AMD EPYC)."]}